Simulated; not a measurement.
{"series": "Responses to fields and strains: ZrO2 with n Ge on cation sites, in a cell of 32 formula units, with the dopants filling adjacent cation planes in turn, normal to the polar phase's c axis, stress-free", "what_changes": "the number n", "about": "These values are gathered from the members' own records, and the series may have further members that aren't given here. A pair of members is compared in the methods that have both. The methods disagree on it if two put it in opposite orders, each by more than any stated margin, and it's otherwise too close to tell if one is within that margin. Signs are counted likewise. A percentage is null where the mean size is within the margin. Agreement between methods doesn't show that they're right.", "quantities": [{"quantity": "the polar phase's mean static permittivity", "methods_and_checks": ["DFT, for one domain at 0 K, from structures that the learned potential PET-MAD proposed. Each functional has its own relaxations. Against measurements, the static permittivity of stress-free cells in r²SCAN+rVV10 had errors of −31 to +145% (8 values) in HfO2 and its alloys and −11 to +27% (6 values) in ZrO2 and its alloys."], "members": [{"member": "n = 0 (Zr32O64)", "r²SCAN+rVV10": 25.0, "r²SCAN": 25.8, "PBEsol": 26.4, "LDA": 24.5, "HSE06": 24.8}, {"member": "n = 2 (Zr30Ge2O64)", "r²SCAN+rVV10": 29.0, "r²SCAN": 29.1, "PBEsol": 28.1, "LDA": 26.3, "HSE06": 27.5}, {"member": "n = 4 (Zr28Ge4O64)", "note": "No value in r²SCAN+rVV10. It relaxed to a structure nearer to the tetragonal phase."}], "agreement": {"margin": 0.3, "all methods": {"on_each_member's_sign": {"agree": 2, "disagree": 0}, "on_each_pair's_order": {"agree": 1, "disagree": 0}}, "r²SCAN against r²SCAN+rVV10": {"on_each_member's_sign": {"agree": 2, "disagree": 0}, "on_each_pair's_order": {"agree": 1, "disagree": 0}, "mean_difference": 0.45, "mean_absolute_difference_as_percent_of_the_mean_size": 1.7, "mean_absolute_difference_in_changes_between_members_as_percent_of_their_mean_size": 17.5}, "PBEsol against r²SCAN+rVV10": {"on_each_member's_sign": {"agree": 2, "disagree": 0}, "on_each_pair's_order": {"agree": 1, "disagree": 0}, "mean_difference": 0.25, "mean_absolute_difference_as_percent_of_the_mean_size": 4.3, "mean_absolute_difference_in_changes_between_members_as_percent_of_their_mean_size": 57.5}, "LDA against r²SCAN+rVV10": {"on_each_member's_sign": {"agree": 2, "disagree": 0}, "on_each_pair's_order": {"agree": 1, "disagree": 0}, "mean_difference": -1.6, "mean_absolute_difference_as_percent_of_the_mean_size": 5.9, "mean_absolute_difference_in_changes_between_members_as_percent_of_their_mean_size": 55.0}, "HSE06 against r²SCAN+rVV10": {"on_each_member's_sign": {"agree": 2, "disagree": 0}, "on_each_pair's_order": {"agree": 1, "disagree": 0}, "mean_difference": -0.85, "mean_absolute_difference_as_percent_of_the_mean_size": 3.1, "mean_absolute_difference_in_changes_between_members_as_percent_of_their_mean_size": 32.5}}}, {"quantity": "the polar phase's e33, in C/m²", "methods_and_checks": ["DFT, for one domain at 0 K, from structures that the learned potential PET-MAD proposed. Each functional has its own relaxations. Signs are for an axis along the polarisation, as counted from the fluorite structure. This quantity wasn't checked against measurements in HfO2 or ZrO2."], "members": [{"member": "n = 0 (Zr32O64)", "r²SCAN+rVV10": -1.66, "r²SCAN": -1.48, "PBEsol": -1.56, "LDA": -1.78, "HSE06": -1.41}, {"member": "n = 2 (Zr30Ge2O64)", "r²SCAN+rVV10": -1.83, "r²SCAN": -1.6, "PBEsol": -1.64, "LDA": -1.87, "HSE06": -1.48}, {"member": "n = 4 (Zr28Ge4O64)", "note": "No value in r²SCAN+rVV10. It relaxed to a structure nearer to the tetragonal phase."}], "agreement": {"margin": 0.015, "all methods": {"on_each_member's_sign": {"agree": 2, "disagree": 0}, "on_each_pair's_order": {"agree": 1, "disagree": 0}}, "r²SCAN against r²SCAN+rVV10": {"on_each_member's_sign": {"agree": 2, "disagree": 0}, "on_each_pair's_order": {"agree": 1, "disagree": 0}, "mean_difference": 0.205, "mean_absolute_difference_as_percent_of_the_mean_size": 11.7, "mean_absolute_difference_in_changes_between_members_as_percent_of_their_mean_size": 29.4}, "PBEsol against r²SCAN+rVV10": {"on_each_member's_sign": {"agree": 2, "disagree": 0}, "on_each_pair's_order": {"agree": 1, "disagree": 0}, "mean_difference": 0.145, "mean_absolute_difference_as_percent_of_the_mean_size": 8.3, "mean_absolute_difference_in_changes_between_members_as_percent_of_their_mean_size": 52.9}, "LDA against r²SCAN+rVV10": {"on_each_member's_sign": {"agree": 2, "disagree": 0}, "on_each_pair's_order": {"agree": 1, "disagree": 0}, "mean_difference": -0.08, "mean_absolute_difference_as_percent_of_the_mean_size": 4.6, "mean_absolute_difference_in_changes_between_members_as_percent_of_their_mean_size": 47.1}, "HSE06 against r²SCAN+rVV10": {"on_each_member's_sign": {"agree": 2, "disagree": 0}, "on_each_pair's_order": {"agree": 1, "disagree": 0}, "mean_difference": 0.3, "mean_absolute_difference_as_percent_of_the_mean_size": 17.2, "mean_absolute_difference_in_changes_between_members_as_percent_of_their_mean_size": 58.8}}}, {"quantity": "the polar phase's d33 with its plane clamped, in pm/V", "methods_and_checks": ["DFT, for one domain at 0 K, from structures that the learned potential PET-MAD proposed. Each functional has its own relaxations. Signs are for an axis along the polarisation, as counted from the fluorite structure. This quantity wasn't checked against measurements in HfO2 or ZrO2."], "members": [{"member": "n = 0 (Zr32O64)", "r²SCAN+rVV10": -4.43, "r²SCAN": -3.9, "PBEsol": -4.29, "LDA": -4.76, "HSE06": -3.56}, {"member": "n = 2 (Zr30Ge2O64)", "note": "Its own record lists a doubt. The polar phase's softest strain has a modulus of 19 GPa in r²SCAN+rVV10, 33 GPa in r²SCAN, 60 GPa in PBEsol, 71 GPa in LDA and 33 GPa in HSE06, so the constants d that involve it are uncertain.", "r²SCAN+rVV10": -5.15, "r²SCAN": -4.36, "PBEsol": -4.47, "LDA": -4.89, "HSE06": -3.85}, {"member": "n = 4 (Zr28Ge4O64)", "note": "No value in r²SCAN+rVV10. It relaxed to a structure nearer to the tetragonal phase."}], "agreement": {"margin": 0.05, "all methods": {"on_each_member's_sign": {"agree": 2, "disagree": 0}, "on_each_pair's_order": {"agree": 1, "disagree": 0}}, "r²SCAN against r²SCAN+rVV10": {"on_each_member's_sign": {"agree": 2, "disagree": 0}, "on_each_pair's_order": {"agree": 1, "disagree": 0}, "mean_difference": 0.66, "mean_absolute_difference_as_percent_of_the_mean_size": 13.8, "mean_absolute_difference_in_changes_between_members_as_percent_of_their_mean_size": 36.1}, "PBEsol against r²SCAN+rVV10": {"on_each_member's_sign": {"agree": 2, "disagree": 0}, "on_each_pair's_order": {"agree": 1, "disagree": 0}, "mean_difference": 0.41, "mean_absolute_difference_as_percent_of_the_mean_size": 8.6, "mean_absolute_difference_in_changes_between_members_as_percent_of_their_mean_size": 75.0}, "LDA against r²SCAN+rVV10": {"on_each_member's_sign": {"agree": 2, "disagree": 0}, "on_each_pair's_order": {"agree": 1, "disagree": 0}, "mean_difference": -0.035, "mean_absolute_difference_as_percent_of_the_mean_size": 6.2, "mean_absolute_difference_in_changes_between_members_as_percent_of_their_mean_size": 81.9}, "HSE06 against r²SCAN+rVV10": {"on_each_member's_sign": {"agree": 2, "disagree": 0}, "on_each_pair's_order": {"agree": 1, "disagree": 0}, "mean_difference": 1.08, "mean_absolute_difference_as_percent_of_the_mean_size": 22.7, "mean_absolute_difference_in_changes_between_members_as_percent_of_their_mean_size": 59.7}}}, {"quantity": "the tetragonal phase's mean static permittivity", "methods_and_checks": ["DFT, for one domain at 0 K, from structures that the learned potential PET-MAD proposed. Each functional has its own relaxations. Against measurements, the static permittivity of stress-free cells in r²SCAN+rVV10 had errors of −31 to +145% (8 values) in HfO2 and its alloys and −11 to +27% (6 values) in ZrO2 and its alloys."], "members": [{"member": "n = 0 (Zr32O64)", "r²SCAN+rVV10": 48.7, "r²SCAN": 56.8, "PBEsol": 51.5, "LDA": 40.2, "HSE06": 52.3}, {"member": "n = 2 (Zr30Ge2O64)", "r²SCAN+rVV10": 38.3, "r²SCAN": 43.2, "PBEsol": 40.1, "LDA": 33.0, "HSE06": 41.2}, {"member": "n = 4 (Zr28Ge4O64)", "note": "In r²SCAN and HSE06 the tetragonal cell has distorted with the cell's own period, and only 71 to 79% of the Hf and Zr that could have eight bonds keep them. That can halve its permittivity. The other methods are in a less distorted form.", "r²SCAN+rVV10": 34.2, "r²SCAN": 36.6, "PBEsol": 35.2, "LDA": 29.9, "HSE06": 35.1}], "agreement": {"margin": 0.4, "all methods": {"on_each_member's_sign": {"agree": 3, "disagree": 0}, "on_each_pair's_order": {"agree": 3, "disagree": 0}}, "r²SCAN against r²SCAN+rVV10": {"on_each_member's_sign": {"agree": 3, "disagree": 0}, "on_each_pair's_order": {"agree": 3, "disagree": 0}, "mean_difference": 5.13, "mean_absolute_difference_as_percent_of_the_mean_size": 12.7, "mean_absolute_difference_in_changes_between_members_as_percent_of_their_mean_size": 39.3}, "PBEsol against r²SCAN+rVV10": {"on_each_member's_sign": {"agree": 3, "disagree": 0}, "on_each_pair's_order": {"agree": 3, "disagree": 0}, "mean_difference": 1.87, "mean_absolute_difference_as_percent_of_the_mean_size": 4.6, "mean_absolute_difference_in_changes_between_members_as_percent_of_their_mean_size": 12.4}, "LDA against r²SCAN+rVV10": {"on_each_member's_sign": {"agree": 3, "disagree": 0}, "on_each_pair's_order": {"agree": 3, "disagree": 0}, "mean_difference": -6.03, "mean_absolute_difference_as_percent_of_the_mean_size": 14.9, "mean_absolute_difference_in_changes_between_members_as_percent_of_their_mean_size": 29.0}, "HSE06 against r²SCAN+rVV10": {"on_each_member's_sign": {"agree": 3, "disagree": 0}, "on_each_pair's_order": {"agree": 3, "disagree": 0}, "mean_difference": 2.47, "mean_absolute_difference_as_percent_of_the_mean_size": 6.1, "mean_absolute_difference_in_changes_between_members_as_percent_of_their_mean_size": 18.6}}}, {"quantity": "the monoclinic phase's mean static permittivity", "methods_and_checks": ["DFT, for one domain at 0 K, from structures that the learned potential PET-MAD proposed. Each functional has its own relaxations. Against measurements, the static permittivity of stress-free cells in r²SCAN+rVV10 had errors of −31 to +145% (8 values) in HfO2 and its alloys and −11 to +27% (6 values) in ZrO2 and its alloys."], "members": [{"member": "n = 0 (Zr32O64)", "r²SCAN+rVV10": 19.8, "r²SCAN": 20.1, "PBEsol": 20.6, "LDA": 19.5, "HSE06": 19.2}, {"member": "n = 2 (Zr30Ge2O64)", "r²SCAN+rVV10": 19.7, "r²SCAN": 20.2, "PBEsol": 20.6, "LDA": 19.4, "HSE06": 19.1}, {"member": "n = 4 (Zr28Ge4O64)", "note": "No value in r²SCAN+rVV10. It relaxed to a structure nearer to the tetragonal phase."}], "agreement": {"margin": 0.2, "all methods": {"on_each_member's_sign": {"agree": 2, "disagree": 0}, "on_each_pair's_order": {"agree": 0, "disagree": 0, "too_close_to_tell": 1}}, "r²SCAN against r²SCAN+rVV10": {"on_each_member's_sign": {"agree": 2, "disagree": 0}, "on_each_pair's_order": {"agree": 0, "disagree": 0, "too_close_to_tell": 1}, "mean_difference": 0.4, "mean_absolute_difference_as_percent_of_the_mean_size": 2.0, "mean_absolute_difference_in_changes_between_members_as_percent_of_their_mean_size": null}, "PBEsol against r²SCAN+rVV10": {"on_each_member's_sign": {"agree": 2, "disagree": 0}, "on_each_pair's_order": {"agree": 0, "disagree": 0, "too_close_to_tell": 1}, "mean_difference": 0.85, "mean_absolute_difference_as_percent_of_the_mean_size": 4.3, "mean_absolute_difference_in_changes_between_members_as_percent_of_their_mean_size": null}, "LDA against r²SCAN+rVV10": {"on_each_member's_sign": {"agree": 2, "disagree": 0}, "on_each_pair's_order": {"agree": 0, "disagree": 0, "too_close_to_tell": 1}, "mean_difference": -0.3, "mean_absolute_difference_as_percent_of_the_mean_size": 1.5, "mean_absolute_difference_in_changes_between_members_as_percent_of_their_mean_size": null}, "HSE06 against r²SCAN+rVV10": {"on_each_member's_sign": {"agree": 2, "disagree": 0}, "on_each_pair's_order": {"agree": 0, "disagree": 0, "too_close_to_tell": 1}, "mean_difference": -0.6, "mean_absolute_difference_as_percent_of_the_mean_size": 3.0, "mean_absolute_difference_in_changes_between_members_as_percent_of_their_mean_size": null}}}]}